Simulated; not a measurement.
{"formula": "Mo2Co3Ir3", "space_group": "Pm", "property": "orbital make-up of the electronic states", "method": {"name": "r²SCAN, with Löwdin's projections of the states", "program": "our DFT code", "known_error": "In our tests on 61 crystals, our DFT code and VASP agreed within 0.05 eV on a centre and 1 point on a share nine times in ten, but another choice of orbitals often changes a share by 10 to 60% of itself, and typically moves a centre by 0.1 eV, or by 0.3 for an early metal's d and 0.7 for a metal's p."}, "notes": ["Our DFT code projects the states on free atoms' orbitals, made orthogonal by Löwdin's method, and our own script averages over energy, so counts and shares are approximate.", "A shell's centre is the mean energy of the middle 80% of its filled states, over all its element's atoms, and its marks are the means around their 10% and 90% points. Its count includes its share of the bonds, so a formally empty shell has one too.", "Energies are from the Fermi level, and states are counted down to −12 eV, or −17 for Mo 4d. A shell may have gaps between its marks, so its centre is a mean and needn't be a level. Weight in a distant band can pull a mark far out, and the centre too.", "Densities of states are of both spins, and are converged to about 5%, except beside narrow peaks and in dips. Those at the Fermi level are averaged over about 0.1 eV, so beside a steep edge they take in its tail.", "The rest of the states lies in shells that aren't named, such as most elements' outer s, or in no orbital, as between the atoms. Most metals' empty p shells aren't projected on, so their neighbours' counts and shares take in part of that weight.", "These states are calculated without spin–orbit coupling, which would split Ir 5d.", "The remaining notes are on the crystal's structure and ground state.", "r²SCAN puts the magnetic metals Cr, Fe and Co too low in energy beside many of their compounds, so one that has been made can seem unstable, most of all where that element is among its competing phases.", "r²SCAN can give a metal moments that are too large, or that the real one lacks, and can choose the wrong order."], "values": {"filled_shells": {"Mo 4d": {"electrons_per_atom": 5.3, "centre_eV": -3.49, "lower_mark_eV": -6.2, "upper_mark_eV": -1.0}, "Co 3d": {"electrons_per_atom": 7.7, "centre_eV": -2.45, "lower_mark_eV": -4.8, "upper_mark_eV": -0.8}, "Ir 5d": {"electrons_per_atom": 7.9, "centre_eV": -3.86, "lower_mark_eV": -6.2, "upper_mark_eV": -1.2}}, "states_at_the_fermi_level_per_eV_per_atom": 0.54, "mean_states_per_eV_per_atom_in_ranges_from_the_fermi_level": {"−1.5 to 0 eV": 1.02, "−0.3 to 0 eV": 0.48, "0 to 0.3 eV": 0.63, "0 to 1.5 eV": 0.98}, "shares_at_the_fermi_level_percent": {"Co 3d": 38, "Ir 5d": 29, "Mo 4d": 22, "the rest": 11}, "states_at_the_fermi_level_per_eV_per_atom_of_its_element": {"Mo 4d": 0.47, "Co 3d": 0.55, "Ir 5d": 0.41}}, "structure": {"cell": {"a": 5.317, "b": 4.269, "c": 5.334, "beta": 119.45}, "sites": [["Mo", "1a", 0, 0, 0], ["Mo", "1b", 0.3208, 0.5, 0.6617], ["Co", "1a", 0.4804, 0, 0.9888], ["Co", "1a", 0.9883, 0, 0.4945], ["Co", "1b", 0.3277, 0.5, 0.1524], ["Ir", "1a", 0.483, 0, 0.4821], ["Ir", "1b", 0.8195, 0.5, 0.16], ["Ir", "1b", 0.8372, 0.5, 0.66]], "relaxed_in": "r²SCAN", "starting_structure": "a calculated one from the Open Quantum Materials Database"}, "ground_state": {"method": "r²SCAN", "program": "our DFT code", "energy_above_hull_meV_per_atom": 70, "magnetic_order": "antiferromagnetic"}, "notes_on_the_results": {"notes": ["Within 1.5 eV of the Fermi level the density of states, per eV and atom and averaged over about 0.1 eV, is highest (1.55) at the lower end of that range. Within 1.5 eV of the Fermi level it is lowest (0.46) at −0.10 eV."]}, "run_times": {"this_property": ["Our DFT code, r²SCAN single point with density of states (16 atoms, 224 k-points, 1,260-point k-mesh for the density of states, spin-polarised): 3.1 min on 16 vCPUs (AMD EPYC)."]}}